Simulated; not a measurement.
{"formula": "Cr2NiIr9", "space_group": "P4/mmm", "property": "Bader charges", "method": {"name": "r²SCAN, with Bader's analysis of the density", "program": "our DFT code", "known_error": "In our tests on over 100 crystals, our DFT code's and VASP's mean charges of an element differed by 0.01 e in the median, and by about 0.3 e at most, in perchlorates, where our DFT code's match a calculation with all the electrons."}, "notes": ["Sites are numbered by element in the order of the structure's list, and are given only where an element's atoms differ by 0.05 e or more.", "A Bader charge is not an oxidation state: in a salt it's usually smaller, and in an alloy it also counts how the atoms share the space.", "Our own script averages the atoms' charges, and gives any maximum of the density on a bond between two like atoms of a non-metal or metalloid to those atoms.", "Electrons between the atoms, as in an electride, count as an atom's unless the density has a maximum there.", "The values leave out spin–orbit coupling.", "The remaining notes are on the crystal's structure and ground state.", "r²SCAN puts the magnetic metals Cr, Fe and Co too low in energy beside many of their compounds, so one that has been made can seem unstable, most of all where that element is among its competing phases.", "r²SCAN can give a metal moments that are too large, or that the real one lacks, and can choose the wrong order."], "structure": {"cell": {"a": 3.795, "c": 11.395}, "sites": [["Cr", "2g", 0, 0, 0.33], ["Ni", "1a", 0, 0, 0], ["Ir", "1c", 0.5, 0.5, 0], ["Ir", "2e", 0, 0.5, 0.5], ["Ir", "2h", 0.5, 0.5, 0.3337], ["Ir", "4i", 0, 0.5, 0.1673]], "relaxed_in": "r²SCAN", "starting_structure": "a calculated one from the Alexandria database"}, "values": {"mean_charges_e": {"Cr": 1.15, "Ni": 0.38, "Ir": -0.3}, "charges_of_unlike_sites_e": {"Ir1": -0.19, "Ir2": -0.36, "Ir3": -0.35, "Ir4": -0.27}, "mean_basin_volumes_Å3": {"Cr": 8.7, "Ni": 9.6, "Ir": 15.2}}, "ground_state": {"method": "r²SCAN", "program": "our DFT code", "energy_above_hull_meV_per_atom": 28, "magnetic_order": "ferrimagnetic"}, "run_times": {"this_property": ["Our DFT code, r²SCAN single point with Bader charges (12 atoms, 486 k-points, spin-polarised): 23 s on 16 vCPUs (AMD EPYC)."]}}